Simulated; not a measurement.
{"formula": "Y6In2ON", "space_group": "Fm-3m", "property": "optical response and colour of a metal", "method": {"name": "r²SCAN", "program": "dft", "known_error": "In our tests on 21 metals, its reflectance near 633 nm missed the measured one by 4 percentage points in the median, but by 19 to 28 in copper, TiN and AuAl₂, and in an earlier test by 38 in VN."}, "notes": ["The spectrum is that of independent particles, without local fields or spin–orbit coupling. The free electrons' damping isn't calculated, but taken as 0.1 eV. The transitions between bands are smeared by 0.1 eV, and their lifetimes, which would smooth peaks and dips, are left out.", "A reflectance is a flat surface's at normal incidence, and the colour is that of its mirror reflection in daylight. They and ε are means over polarisations. The film is free-standing and has that mean ε, and the sunlight is AM1.5G. The sphere is far smaller than the wavelength, and a value for a range is a mean over photon energy. The dip is the lowest clear local minimum from 390 to 750 nm, and its place is only rough.", "The lowest plasmon is taken as the first energy at which ε₁ rises through zero with an ε₂ under 2, or under 5 if that zero is sharp. The strongest peak of energy loss can lie far higher."], "values": {"unscreened_plasma_energy_of_free_electrons_eV": 3.25, "lowest_plasmon_eV": 0.72, "interband_onset_eV": null, "width_of_clear_window_above_plasmon_eV": 0.0, "reflectance_percent": {"450 nm": 56, "550 nm": 54, "633 nm": 61, "650 nm": 60}, "permittivity_at_633_nm": {"ε1": -3.3, "ε2": 28}, "dip_in_reflectance": {"wavelength_nm": 500, "reflectance_percent": 50}, "interband_ε2": {"0.5 eV": 4.1, "0.75 eV": 2.4, "1 eV": 11, "1.25 eV": 12, "1.5 eV": 19, "2 eV": 25, "3 eV": 8.9, "5 eV": 6.5}, "plasmonic_quality_−ε1/ε2_at_633_nm": 0.12, "colour_CIELAB": {"L*": 79, "a*": 5, "b*": 1, "C*": 5}, "sunlight_absorbed_by_an_opaque_piece_percent": 50, "daylight_through_a_10_nm_film_percent": 24, "absorption_of_a_small_sphere_in_water_um2_per_um3": {"400 to 700 nm": 18, "700 to 1350 nm": 3.4}, "mean_interband_ε2_from_800_to_2500_nm": 9.1}, "structure": {"cell": {"a": 9.579}, "sites": [["Y", "24e", 0.2523, 0, 0], ["In", "8c", 0.25, 0.25, 0.25], ["O", "4a", 0, 0, 0], ["N", "4b", 0.5, 0.5, 0.5]], "relaxed_in": "r²SCAN", "starting_structure": "a calculated one from the Alexandria database"}, "ground_state": {"method": "r²SCAN", "program": "dft", "energy_above_hull_meV_per_atom": 0, "magnetic_order": "none"}, "notes_on_the_results": {"notes": ["With the transitions between bands, the lowest plasmon lies at 0.72 eV, where the mean ε₁ rises through zero and ε₂, with the free electrons' part, is 4.6. With such a loss a zero counts only if its width is under a fifth of its energy, and this one's width is 0.09 eV, which depends on the assumed damping.", "Up to 8 eV, the mean ε₂ of the transitions between bands has local peaks of 32 at 1.8 eV, 8.3 at 4.1 eV and 4.9 at 7.1 eV. It is already over 1 at 0.3 eV, the lowest energy that is looked at, so no onset is given. It is over 1 at the plasmon, so no clear window, in which it would stay under 1, opens there.", "Between 0.5 and 5 eV, a small sphere of it in water absorbs with its most prominent peak at 3.60 eV, where its cross-section for each volume is 61 μm² per μm³ and ε is −1.3 + 5.4i. The sphere's plasmon needs ε₁ near −3.5 and a small ε₂."]}, "run_times": {"this_property": ["r²SCAN single point with independent-particle optics (10 atoms, 7×7×7 k-mesh, 93 empty bands): 10 min on 4 vCPUs (AMD EPYC)."]}}